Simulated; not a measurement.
{"formula": "SrPt2Al4", "space_group": "Pnma", "property": "orbital make-up of the electronic states", "method": {"name": "r²SCAN, with Löwdin's projections of the states", "program": "our DFT code", "known_error": "In our tests on 61 crystals, our DFT code and VASP agreed within 0.05 eV on a centre and 1 point on a share nine times in ten, but another choice of orbitals often changes a share by 10 to 60% of itself, and typically moves a centre by 0.1 eV, or by 0.3 for an early metal's d and 0.7 for a metal's p."}, "notes": ["Our DFT code projects the states on free atoms' orbitals, made orthogonal by Löwdin's method, and our own script averages over energy, so counts and shares are approximate.", "A shell's centre is the mean energy of the middle 80% of its filled states, over all its element's atoms, and its marks are the means around their 10% and 90% points. Its count includes its share of the bonds, so a formally empty shell has one too.", "Energies are from the Fermi level, and states are counted down to −12 eV, or −17 for Al 3p. A shell may have gaps between its marks, so its centre is a mean and needn't be a level. Weight in a distant band can pull a mark far out, and the centre too.", "Densities of states are of both spins, and are converged to about 5%, except beside narrow peaks and in dips. Those at the Fermi level are averaged over about 0.1 eV, so beside a steep edge they take in its tail.", "The rest of the states lies in shells that aren't named, such as most elements' outer s, or in no orbital, as between the atoms. Most metals' empty p shells aren't projected on, so their neighbours' counts and shares take in part of that weight.", "The empty d shell of Sr is projected on for the shares, and not for the counts.", "The d shell of Sr is wide enough to take in part of the neighbours' states, so its weight at the Fermi level can be too high.", "These states are calculated without spin–orbit coupling, which would split Pt 5d."], "caution": "The crystal's structure or ground state is in some doubt; see the notes after the results.", "structure": {"cell": {"a": 17.386, "b": 4.358, "c": 6.743}, "sites": [["Sr", "4c", 0.1387, 0.25, 0.0165], ["Pt", "4c", 0.2157, 0.25, 0.5307], ["Pt", "4c", 0.4644, 0.25, 0.7543], ["Al", "4c", 0.0709, 0.25, 0.4881], ["Al", "4c", 0.3045, 0.25, 0.2271], ["Al", "4c", 0.3142, 0.25, 0.8314], ["Al", "4c", 0.4663, 0.25, 0.3333]], "relaxed_in": "r²SCAN", "starting_structure": "a calculated one from the Alexandria database"}, "values": {"filled_shells": {"Pt 5d": {"electrons_per_atom": 9.1, "centre_eV": -3.96, "lower_mark_eV": -5.4, "upper_mark_eV": -2.4}, "Al 3p": {"electrons_per_atom": 2.2, "centre_eV": -3.24, "lower_mark_eV": -7.1, "upper_mark_eV": -0.5}}, "states_at_the_fermi_level_per_eV_per_atom": 0.34, "mean_states_per_eV_per_atom_in_ranges_from_the_fermi_level": {"−1.5 to 0 eV": 0.44, "−0.3 to 0 eV": 0.38, "0 to 0.3 eV": 0.37, "0 to 1.5 eV": 0.31}, "shares_at_the_fermi_level_percent": {"Al 3p": 54, "Sr 4d": 18, "Pt 5d": 14, "the rest": 14}, "states_at_the_fermi_level_per_eV_per_atom_of_its_element": {"Sr 4d": 0.42, "Pt 5d": 0.16, "Al 3p": 0.32}}, "ground_state": {"method": "r²SCAN", "program": "our DFT code", "energy_above_hull_meV_per_atom": 106, "magnetic_order": "none"}, "notes_on_the_results": {"notes": ["Within 1.5 eV of the Fermi level the density of states, per eV and atom and averaged over about 0.1 eV, is highest (0.51) at −0.70 eV. Within 1.5 eV of the Fermi level it is lowest (0.17) at the upper end of that range.", "The remaining notes are on the crystal's structure and ground state.", "Started from a learned potential's guess instead, DFT relaxes the crystal into another form, with space group Pnma and 19.15 Å³ per atom, which is 87 meV per atom lower, and which the energy above the hull doesn't count."]}, "run_times": {"this_property": ["Our DFT code, r²SCAN single point with density of states, 2 runs (28 atoms, 144 k-points, 600-point k-mesh for the density of states): 78 s to 1.9 min each on 16 vCPUs.", "Of these, the runs added for the analysis of the shells (methods run: r²SCAN) used 30 vCPU-minutes.", "Of these, the runs added for the analysis of the Fermi level (methods run: r²SCAN) used 21 vCPU-minutes.", "A calculation may also rest on runs that weren't added for it."]}}